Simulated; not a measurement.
{"formula": "Ac2HgOsO8", "space_group": "C2/m", "property": "effective masses", "method": {"name": "r²SCAN without spin–orbit coupling or phonons, as the bare bands' conductivity masses, averaged over each edge's carriers at 300 K", "program": "The DFT code and BoltzTraP2 26.3.1"}, "notes": ["A carrier's mass is the harmonic mean over directions.", "The distance to the next band is the least at one k-point, among the states within 0.1 eV of the edge.", "Spin–orbit coupling on its heavy atoms can change the masses markedly.", "Coordinates of k are in the reciprocal axes of the conventional cell.", "The remaining notes are on the crystal's structure and ground state.", "The gap in r²SCAN is typically 20 to 30% too narrow, by our tests."], "caution": "Some of these results are doubtful; see the notes after them.", "values": {"electron_mass_mₑ": 1.5, "electron_masses_by_direction_mₑ": {"along b": 1.2, "at 2° from [101]": 1.5, "at 13° from [10−1]": 1.9}, "electron_density_of_states_mass_mₑ": 2.5, "effective_density_of_conduction_states_at_300_K_per_cm3": 9.8e+19, "conduction_bottom_at": "zone-boundary point k = (0.5, 0.5, −0.5)", "distance_to_the_next_conduction_band_eV": 0.26, "hole_mass_mₑ": 4.0, "hole_masses_by_direction_mₑ": {"along b": 2.4, "at 16° from a": 4.2, "at 16° from the normal to the ab plane": 9.3}, "hole_density_of_states_mass_mₑ": 4.8, "effective_density_of_valence_states_at_300_K_per_cm3": 2.6e+20, "valence_top_at": "Γ", "distance_to_the_next_valence_band_eV": 0.06}, "structure": {"cell": {"a": 6.649, "b": 7.22, "c": 8.046, "beta": 95.13}, "sites": [["Hg", "2a", 0, 0, 0], ["Ac", "4i", 0.4452, 0, 0.7474], ["Os", "2c", 0, 0, 0.5], ["O", "4i", 0.2644, 0, 0.4513], ["O", "4i", 0.297, 0, 0.0192], ["O", "8j", 0.0656, 0.1769, 0.6635]], "relaxed_in": "r²SCAN", "starting_structure": "a calculated one from the Alexandria database"}, "ground_state": {"method": "r²SCAN", "program": "dft", "energy_above_hull_meV_per_atom": 0, "magnetic_order": "none"}, "notes_on_the_results": {"on_the_method": {"known_error": "We have no test on bands as narrow as its holes', whose masses depend strongly on the functional, and whose real carriers often hop as small polarons."}}, "run_times": {"this_property": ["r²SCAN single point with band energies, 5 runs (12 atoms, 75 k-points): from 5 s (bands at 88 k-points) to 28 s (bands at 264 k-points) on 16 vCPUs, summing to 1.7 min.", "BoltzTraP2, band interpolation and Boltzmann transport (12 atoms, 6 bands, 611 irreducible k-points): 9 s on 4 vCPUs (AMD EPYC).", "Together these used 28 vCPU-minutes."]}}